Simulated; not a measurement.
{"formula": "Ge3O4", "space_group": "P4_2/mbc", "property": "point defect", "of": {"defect": "O vacancy", "site": ["O", "8g", 0.3317, 0.8317, 0.25]}, "method": {"name": "DD-RSH-CAM supercell at one k-point, with the atoms held where r²SCAN left them after a search in PBEsol, and corrected for its size", "program": "VASP 6.6.1, with our DFT code for the band gap and the permittivities, and pydefect 0.10.1 for the correction", "known_error": "Seven anion vacancies' levels were 0.2 eV from measured ones on average."}, "notes": ["Only the nearest neighbours are listed, so longer bonds may be left out.", "The remaining notes are on the crystal's structure and ground state.", "The gap in r²SCAN is typically 20 to 30% too narrow, by our tests."], "caution": "Some of these results are doubtful; see the notes after them.", "structure": {"cell": {"a": 8.042, "c": 5.641}, "sites": [["Ge", "4d", 0, 0.5, 0.25], ["Ge", "8h", 0.148, 0.1674, 0], ["O", "8g", 0.3317, 0.8317, 0.25], ["O", "8h", 0.1023, 0.6203, 0]], "relaxed_in": "r²SCAN", "starting_structure": "a guess, made by putting other elements into another crystal's structure, and relaxing or resizing it with learned potentials"}, "values": {"host_band_gap_eV": 3.87, "stable_charges": [2, 1, 0, -1, -2], "further_charges_may_be_stable": true, "transition_levels": [{"charges": "+2/+1", "above_valence_band_eV": 1.13, "below_conduction_band_eV": 2.74}, {"charges": "+1/0", "above_valence_band_eV": 1.83, "below_conduction_band_eV": 2.04}, {"charges": "0/-1", "above_valence_band_eV": 2.62, "below_conduction_band_eV": 1.25}, {"charges": "-1/-2", "above_valence_band_eV": 2.69, "below_conduction_band_eV": 1.18}]}, "ground_state": {"method": "r²SCAN", "program": "our DFT code", "energy_above_hull_meV_per_atom": 100, "magnetic_order": "none"}, "notes_on_the_results": {"notes": ["Charges from +2 to −2 were calculated, in a supercell of 56 atoms whose images lie 9.8 Å apart. There, at one mean-value k-point, away from Γ, VASP relaxed 17 defect structures with PBEsol, and then, with r²SCAN, the best at each charge that the defect held. A relaxation stops, often at its first step in the second functional, once it is predicted to gain under 4 meV more in the first or 8 meV in the second, and that gain is counted. One that runs out of steps may have up to 50 meV left. The size correction (after Kumagai and Oba) uses a static permittivity of 12.1 to 15.7 by axis. Of two sites it is on the one that is lowest at a charge of 0, by 0.10 eV in PBEsol. Its other charges were started only there, and on another site its levels may differ.", "VASP then ran DD-RSH-CAM on five of the defect's structures and on the perfect cell, with the atoms held. Those are the states that were stable in r²SCAN or might become so, and the hybrid hasn't tested any other charge. The valence-band top is the perfect cell's highest level, moved by r²SCAN's step from its k-point to the true top, and the gap of 3.9 eV is DD-RSH-CAM's by our DFT code. DD-RSH-CAM's share of exact exchange falls from 100% at short range to 21% at long range, which is the inverse of the crystal's electronic permittivity, and is half way between at 0.4 Å.", "As the Fermi level rises through the gap, the defect's charge seems to go from +2 to +1, then 0, then −1, then −2. (+2/+1) lies 1.13 eV above the valence-band top and 2.74 eV below the conduction-band bottom. (+1/0) lies 1.83 eV above the valence-band top and 2.04 eV below the conduction-band bottom. (0/−1) lies 2.62 eV above the valence-band top and 1.25 eV below the conduction-band bottom. (−1/−2) lies 2.69 eV above the valence-band top and 1.18 eV below the conduction-band bottom.", "Counting from the valence-band top, the study from r²SCAN's energies, in HSE06's gap of 3.2 eV, has (+2/+1) at 0.61 eV; (+1/0) at 1.11 eV; (0/−1) at 2.15 eV; (−1/−2) at 2.27 eV. That puts (+2/+1) 2.56 eV, (+1/0) 2.07 eV, (0/−1) 1.03 eV and (−1/−2) 0.91 eV below HSE06's conduction-band bottom.", "At a charge of 0, its 3 nearest Ge (at first 1.91 to 1.94 Å away) move about 0.15 Å inwards. At a charge of −1, with one unpaired electron and 62% of the atoms' spin on three Ge, its 3 nearest Ge (at first 1.91 to 1.94 Å away) move by up to 0.5 Å inwards. At a charge of +1, with one unpaired electron and 68% of the atoms' spin on two Ge, its 3 nearest Ge (at first 1.91 to 1.94 Å away) move by up to 0.3 Å outwards and 0.2 Å inwards. At a charge of −2, one Ge atom nearby moves 1.0 Å towards the site, and then has 2 O at 2.15 to 2.35 Å and 1 Ge at 2.53 Å. At a charge of +2, its 3 nearest Ge (at first 1.91 to 1.94 Å away) move by up to 0.4 Å outwards and 0.2 Å inwards.", "At a charge of +2, DD-RSH-CAM leaves a force of 0.7 eV/Å, net of any in the perfect cell, on an atom, so that state might gain up to some tenths of an eV by relaxing.", "The study in r²SCAN has these doubts, which the hybrid hasn't tested. A separate search, for the crystal's doping limits, found this defect lower, with a formation energy at the valence-band top of 5.96 eV at a charge of −2 and 11.18 eV at −4, though perhaps on another site. So a stable charge or a level may be missing or wrong here.", "The charge −1 is stable by only 0.03 eV, which is within this method's error, so it may not be stable at all. In our tests on nine oxides of Zn, Cd or main-group metals, DD-RSH-CAM's gap was always wider than the measured one, by 0.7 eV on average. So this gap may be too wide, and levels may lie nearer one edge or both than is given.", "The remaining notes are on the crystal's structure and ground state.", "The crystal's relaxation began in space group Pbam with 28 atoms in the primitive cell, and ended within 0.03 Å of the higher symmetry of space group P4_2/mbc.", "Learned potentials relaxed some other structures of this formula and put them higher, and DFT didn't calculate them, so one may still be lower."]}, "run_times": {"this_property": ["Our DFT code, r²SCAN DFPT permittivity and Born charges with their ground state (28 atoms, 48 k-points, further k-points of its own for the field's response): 26 s on 16 vCPUs (AMD EPYC).", "Our DFT code, RPA@r²SCAN dielectric matrix at one q-point with its ground state (28 atoms, 2 k-points, 1,522 empty bands, 150 eV screening cutoff): 68 s on 16 vCPUs (Intel Xeon).", "Our DFT code, DD-RSH-CAM single point (28 atoms, 36 k-points): 1.9 min on 16 vCPUs (Intel Xeon).", "Our DFT code, DD-RSH-CAM's screened stand-in single point with band energies (28 atoms, 36 k-points, bands at 1 k-point): 2.3 min on 16 vCPUs (Intel Xeon).", "Our DFT code, r²SCAN single point (28 atoms, 24 k-points): 12 s on 4 vCPUs (Intel Xeon).", "Our DFT code, HSE06 single point with band energies (28 atoms, 36 k-points, bands at 1 k-point): 1.7 min on 16 vCPUs (Intel Xeon).", "Our DFT code, r²SCAN single point with band energies (28 atoms, 54 k-points, bands at 4 k-points): 13 s on 4 vCPUs (Intel Xeon).", "Our DFT code, r²SCAN DFPT Γ-point phonons, permittivity and Born charges with their ground state (28 atoms, 48 k-points, further k-points of its own for the field's response): 97 s on 16 vCPUs (AMD EPYC).", "pydefect, finite-size charge corrections, 20 runs: 2 to 3 s each on 4 vCPUs, summing to 43 s.", "Its runs, timed or not, include those on the perfect crystal, and the semilocal search for the defect's structures."]}}